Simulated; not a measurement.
{"formula": "La4SiTe3", "space_group": "I4/mmm", "property": "Bader charges", "method": {"name": "r²SCAN+rVV10, with Bader's analysis of the density", "program": "our DFT code", "known_error": "In our tests on over 100 crystals, our DFT code's and VASP's mean charges of an element differed by 0.01 e in the median, and by about 0.3 e at most, in perchlorates, where our DFT code's match a calculation with all the electrons."}, "notes": ["A Bader charge is not an oxidation state: in a salt it's usually smaller, and in an alloy it also counts how the atoms share the space.", "Our own script averages the atoms' charges, and gives any maximum of the density on a bond between two like atoms of a non-metal or metalloid to those atoms.", "Electrons between the atoms, as in an electride, count as an atom's unless the density has a maximum there.", "The values leave out spin–orbit coupling."], "caution": "The crystal's structure or ground state is in some doubt; see the notes after the results.", "structure": {"cell": {"a": 6.413, "c": 12.847}, "sites": [["La", "4c", 0, 0.5, 0], ["La", "4e", 0, 0, 0.2351], ["Si", "2a", 0, 0, 0], ["Te", "2b", 0, 0, 0.5], ["Te", "4d", 0, 0.5, 0.25]], "relaxed_in": "r²SCAN+rVV10", "starting_structure": "a calculated one, made by putting other elements into a structure from the Materials Project or the Crystallography Open Database and relaxing it with the learned potential PET-OMat"}, "values": {"mean_charges_e": {"La": 1.53, "Si": -1.9, "Te": -1.4}, "mean_basin_volumes_Å3": {"La": 24.6, "Si": 39.8, "Te": 42.0}}, "ground_state": {"method": "r²SCAN+rVV10", "program": "our DFT code", "energy_above_hull_meV_per_atom": 27, "magnetic_order": "none"}, "notes_on_the_results": {"notes": ["The remaining notes are on the crystal's structure and ground state.", "Another structure of this formula, one built by analogy with a form of La₄GaTe₃, in space group P2/c, lies 26 meV per atom below the crystal."]}, "run_times": {"this_property": ["Our DFT code, r²SCAN+rVV10 single point with Bader charges (8 atoms, 392 k-points): 53 s on 4 vCPUs (Intel Xeon)."]}}